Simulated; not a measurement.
{"formula": "Sc3Cu4Ge4", "space_group": "Immm", "property": "surface energy and work function", "of": {"face": "(1 0 0)", "termination": "Sc3Cu4Ge4, with Sc3Cu4Ge4 at 2.00 Å beneath it as cut"}, "method": {"name": "r²SCAN on a slab", "program": "dft", "known_error": "In our r²SCAN tests, work functions were 0.2 eV too low on average and up to 0.7 (37 faces of 16 crystals), and five elements' mean surface energies within 21% of measurement; compounds' are untested."}, "notes": ["The surface stress is rough: in our test on one face of a metal, it went from 0.8 to 1.9 N/m with the mesh and the thickness.", "The cut breaks 18.5 Sc–Cu (2.89 to 3.29 Å), 18.5 Sc–Ge (2.83 to 2.91 Å) and 9.2 Cu–Ge (2.44 Å) bonds per nm², for the two new faces together.", "The slab is bare and stoichiometric. A learned potential (PET-OMat) chose its cut and starting positions, from which r²SCAN relaxed it. A reconstruction may have been missed, and no other thickness was tried."], "values": {"surface_energy_J_per_m2": 1.76, "work_function_eV": 4.35, "tensile_surface_stress_averaged_over_directions_N_per_m": 1.4, "outer_atoms_move_out_from_slab_middle_A": {"Sc": -0.13, "Cu": -0.12, "Ge": {"least": 0.04, "greatest": 0.22}}}, "structure": {"cell": {"a": 4.002, "b": 6.508, "c": 13.292}, "sites": [["Sc", "2a", 0, 0, 0], ["Sc", "4j", 0.5, 0, 0.3727], ["Cu", "8l", 0, 0.3064, 0.3281], ["Ge", "4h", 0, 0.1932, 0.5], ["Ge", "4i", 0, 0, 0.2169]], "relaxed_in": "r²SCAN", "starting_structure": "a calculated one from the Materials Project", "slab": {"atoms": 66, "thickness_A": 12.0, "surface_cell": {"a": 6.51, "b": 13.29, "gamma": 90.0}}}, "ground_state": {"method": "r²SCAN", "program": "dft", "energy_above_hull_meV_per_atom": 0, "magnetic_order": "none"}, "run_times": {"this_property": ["The learned potential PET-OMat, first guess at the structure, which DFT may not use (11 atoms): 9 s on 4 vCPUs (Intel Xeon).", "The learned potential PET-OMat, screening and relaxations of candidate slabs, 3 runs (at most 112 atoms): from 72 s (1 face) to 4.0 min (13 faces) on 16 vCPUs, summing to 6.7 min.", "r²SCAN relaxation in a fixed cell, 4 runs (cell with vacuum): from 37 s (22 atoms, 54 k-points, 5 steps) to 2.0 min (55 atoms, 20 k-points, 6 steps) on 16 vCPUs (AMD EPYC), summing to 4.9 min.", "r²SCAN single point, 7 runs: from 29 s (11 atoms, 1,260 k-points) to 2.0 min (44 atoms, 63 k-points, cell with vacuum) on 16 vCPUs (AMD EPYC), summing to 9.1 min.", "r²SCAN single point (11 atoms, 1,296 k-points): 91 s on 4 vCPUs (Intel Xeon 6975P-C).", "Together these used 5.6 vCPU-hours.", "These runs were for 4 cuts of its faces together."]}}